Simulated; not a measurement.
{"formula": "LaCeAg2Sb4", "space_group": "P4mm", "property": "relaxed structure and formation energy", "method": {"name": "r²SCAN+rVV10", "program": "dft", "known_error": "On compounds with a large volume per atom in our tests, it missed measured formation enthalpies by 0.06 eV per atom and volumes by 1.7% on average. Its competing phases and elements may have used any of our builds. Put on one zero, their energies agreed within 0.13 meV per atom in nine of ten, but about one magnetic run in fifty ended in another state."}, "notes": ["A learned potential took the relaxation's first steps, and DFT finished it. No distortion of lower symmetry was looked for, except any that an order of spins or orbitals brings, so the crystal may be unstable against one.", "The values with spin–orbit coupling rest on a further run, with no atom moved and the spins started along c. All the others leave it out.", "The hull is built from a list of measured and predicted phases of these elements, in the same method. Most of those were relaxed by a learned potential and then loosely by DFT, which in a few left the potential's cell as it was.", "In our tests the cohesive energies of 22 transition metals missed by 0.4 eV per atom on average, and a compound carries its elements' errors in proportion.", "The states at the Fermi level are averaged over about 0.1 eV.", "A label such as Sb1 counts that element's sites, in the structure's order.", "The formation energy is relative to double hcp La, fcc Ce, fcc Ag and rhombohedral Sb.", "Our list of phases has no other structure of this formula, so none was compared.", "r²SCAN leaves the 4f electron of trivalent Ce at the Fermi level, which can make an insulator a metal. A partly filled 4f shell has several states in r²SCAN, and a calculation can end in one that is up to 0.1 eV per atom above the lowest.", "r²SCAN+rVV10 can give a metal moments that are too large, or that the real one lacks, and can choose the wrong order.", "The moment on Ce is the spin alone, without the orbital moment, which opposes the spin and is usually larger."], "caution": "Some of these results are doubtful; see the notes after them.", "structure": {"cell": {"a": 4.382, "c": 10.779}, "sites": [["La", "1a", 0, 0, 0], ["Ce", "1b", 0.5, 0.5, 0.4747], ["Ag", "2c", 0.5, 0, 0.7333], ["Sb", "1a", 0, 0, 0.5604], ["Sb", "1b", 0.5, 0.5, 0.9038], ["Sb", "2c", 0.5, 0, 0.2413]], "relaxed_in": "r²SCAN+rVV10", "before_relaxation": {"source": "a calculated one from the Open Quantum Materials Database", "space_group": "P4mm", "cell": {"a": 4.431, "c": 10.837}, "sites": [["La", "1a", 0, 0, 0], ["Ce", "1b", 0.5, 0.5, 0.4768], ["Ag", "2c", 0.5, 0, 0.7384], ["Sb", "1a", 0, 0, 0.5647], ["Sb", "1b", 0.5, 0.5, 0.9122], ["Sb", "2c", 0.5, 0, 0.2385]]}}, "values": {"formation_energy_eV_per_atom": -0.824, "energy_above_hull_meV_per_atom": 0, "cohesive_energy_eV_per_atom": 4.09, "band_gap_eV": 0.0, "states_at_fermi_level_per_eV_per_atom": 0.37, "unenhanced_sommerfeld_coefficient_mJ_per_K2_per_mol_of_atoms": 0.88, "density_g_per_cm3": 7.88, "volume_Å3_per_atom": 25.87, "magnetic_order": "ferromagnetic", "kind_of_order_is_decided_in_this_method": false, "net_moment_μB_per_formula_unit": 0.77, "formation_energy_with_spin_orbit_eV_per_atom": -0.826, "band_gap_with_spin_orbit_eV": 0.0, "states_at_fermi_level_with_spin_orbit_per_eV_per_atom": 0.38, "dimensions_of_bonding": 3, "is_polar": true, "nearest_neighbours_Å": {"Ag–Sb": 2.86, "Sb–Sb": 3.1, "Ce–Sb": 3.23, "La–Sb": 3.27}, "neighbours": {"La": "8 Sb (4 at 3.27 and 4 at 3.40 Å) and 4 Ag at 3.61 Å [distorted cuboctahedron]", "Ce": "8 Sb (4 at 3.23 and 4 at 3.34 Å) and 4 Ag at 3.55 Å [distorted cuboctahedron]", "Ag": "4 Sb (2 at 2.86 and 2 at 2.88 Å), 4 Ag at 3.10 Å, 2 Ce at 3.55 Å and 2 La at 3.61 Å", "Sb1": "4 Ag at 2.88 Å and 4 Ce at 3.23 Å", "Sb2": "4 Ag at 2.86 Å and 4 La at 3.27 Å", "Sb3": "4 Sb at 3.10 Å, 2 Ce at 3.34 Å and 2 La at 3.40 Å"}, "lowest_mixture_of_other_formulas": [{"formula": "CeAgSb2", "space_group": "P4/nmm", "share_of_atoms": 0.5, "formation_energy_eV_per_atom": -0.784, "structure_is_from": "the Materials Project"}, {"formula": "LaAgSb2", "space_group": "P4/nmm", "share_of_atoms": 0.5, "formation_energy_eV_per_atom": -0.86, "structure_is_from": "the Materials Project"}], "energy_above_that_mixture_meV_per_atom": -2}, "notes_on_the_results": {"notes": ["The magnetic order is undecided, since the lowest states are too close to rank with confidence.", "The magnetic order is in doubt, since the runs that ranked the orders may have filled the orbitals differently."]}, "run_times": {"relaxation_and_ground_state": ["The learned potential PET-MAD, first guess at the structure, which DFT may not use (8 atoms): 15 s on 4 vCPUs (AMD EPYC).", "r²SCAN+rVV10 single point, 3 runs (8 atoms): from 16 s (64 k-points, spin-polarised) to 29 s (196 k-points, spin-polarised, light settings) on 4 vCPUs (Intel Xeon), summing to 62 s.", "r²SCAN+rVV10 single point, 2 runs (spin-polarised): 16 s (8 atoms, 432 k-points) and 36 s (16 atoms, 100 k-points, light settings) on 16 vCPUs (Intel Xeon).", "r²SCAN+rVV10 relaxation (8 atoms, 196 k-points, spin-polarised, 5 steps): 20 s on 16 vCPUs (Intel Xeon).", "r²SCAN+rVV10 single point, 3 runs (8 atoms, spin-polarised, light settings): from 71 s (192 k-points) to 2.0 min (200 k-points) on 4 vCPUs (Intel Xeon), summing to 4.9 min.", "r²SCAN+rVV10 single point, 7 runs (16 atoms, spin-polarised): from 20 s (96 k-points, light settings) to 4.6 min (243 k-points) on 16 vCPUs, summing to 12 min.", "r²SCAN+rVV10 relaxation, 3 runs (16 atoms, spin-polarised, 4 steps): from 77 s to 9.1 min (both of those: 100 k-points) on 16 vCPUs, summing to 14 min.", "r²SCAN+rVV10 relaxation (16 atoms, 243 k-points, spin-polarised, 5 steps): 7.2 min on 32 vCPUs (Intel Xeon).", "r²SCAN+rVV10 single point with band energies (8 atoms, 432 k-points, bands at 121 k-points, spin-polarised): 30 s on 16 vCPUs (Intel Xeon).", "r²SCAN+rVV10 single point with density of states (8 atoms, 147 k-points, 1,176-point k-mesh for the density of states, spin-polarised): 10 s on 16 vCPUs (AMD EPYC).", "r²SCAN+rVV10+SOC single point with density of states (8 atoms, 147 k-points, 1,176-point k-mesh for the density of states): 87 s on 16 vCPUs (Intel Xeon).", "Together these used 12 vCPU-hours."]}}